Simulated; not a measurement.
{"formula": "LiGaBr3", "space_group": "P2_1/m", "property": "phonon spectrum", "method": {"name": "harmonic phonons by finite displacements in r²SCAN+rVV10", "program": "The DFT code for the forces and phonopy 4.13 for the interpolation, with our own scripts for the force constants and sums", "known_error": "In our tests of r²SCAN on insulators without moments, the highest optical frequency at Γ, without any longitudinal shift, was typically 1.3% from the measured one (91 crystals) and the entropy at 298 K 1.2% (62), with nine in ten within about 6 and 4%, but one soft polar mode was 30% too low."}, "notes": ["The force constants are from frozen waves at 8 distinct wavevectors, on a superlattice that is at least 13 Å across.", "The LO–TO splitting is from Born charges and ε∞ found by perturbation theory with r²SCAN.", "The optical frequencies at Γ are without the shift of the longitudinal modes.", "The sums over the modes are given whether or not the crystal survives to each temperature, and leave out anharmonicity and thermal expansion.", "An instability between the calculated wavevectors could be missed, as could a weak one to a uniform strain.", "The Debye temperature is that of a Debye spectrum with the same mean frequency, and can lie far from the usual one, which rests on the sound waves.", "The dispersion's lines are in the reciprocal axes of the conventional cell, and run from Γ up to the wave that doubles the primitive cell. A point with * is interpolated, which is least sure for the lowest branches, and can make a real mode imaginary. At ζ = 0 the longitudinal modes have their shift for that direction.", "Wavevectors q are in the reciprocal axes of the conventional cell.", "The remaining notes are on the crystal's structure and ground state.", "The gap of a halide in r²SCAN+rVV10 is typically 25 to 35% too narrow, by our tests."], "values": {"has_imaginary_modes": false, "highest_frequency_cm-1": 317, "optical_frequencies_at_gamma_cm-1": [41, 43, 46, 50, 54, 56, 60, 61, 62, 63, 64, 66, 71, 72, 73, 76, 76, 82, 83, 86, 89, 94, 94, 96, 98, 103, 104, 105, 109, 112, 118, 126, 139, 141, 161, 164, 166, 172, 186, 187, 190, 195, 198, 201, 220, 222, 232, 239, 241, 242, 252, 257, 275, 295, 296, 313, 316], "highest_longitudinal_frequency_at_gamma_cm-1": 317, "frequencies_at_zone_boundary_cm-1": {"q = (0, 0, 1/2)": [24, 28, 38, 39, 45, 46, 46, 47, 56, 56, 57, 58, 60, 63, 65, 66, 71, 72, 77, 80, 85, 85, 87, 90, 94, 95, 97, 98, 100, 102, 111, 112, 112, 113, 126, 144, 161, 163, 164, 166, 174, 185, 189, 192, 192, 207, 208, 216, 231, 234, 239, 244, 252, 263, 264, 274, 289, 301, 313, 315], "q = (0, 1/2, 0)": [25, 25, 29, 29, 40, 40, 51, 51, 56, 56, 58, 58, 66, 66, 68, 68, 75, 75, 79, 79, 84, 84, 86, 86, 95, 95, 96, 96, 102, 102, 109, 109, 114, 114, 143, 143, 150, 150, 164, 164, 183, 183, 188, 188, 199, 199, 215, 215, 237, 237, 243, 243, 251, 251, 273, 273, 297, 297, 314, 314], "q = (1/2, 0, 0)": [28, 31, 44, 45, 46, 47, 52, 54, 55, 57, 57, 61, 62, 63, 68, 69, 69, 73, 74, 79, 80, 80, 82, 93, 93, 94, 96, 98, 102, 105, 107, 110, 111, 113, 125, 143, 155, 161, 168, 175, 176, 184, 188, 188, 192, 197, 215, 216, 227, 234, 244, 245, 246, 258, 259, 283, 291, 291, 315, 316], "q = (0, 1/2, 1/2)": [33, 33, 35, 35, 41, 41, 44, 44, 56, 56, 60, 60, 62, 62, 68, 68, 75, 75, 78, 78, 82, 82, 87, 87, 94, 94, 99, 99, 104, 104, 107, 107, 114, 114, 145, 145, 154, 154, 165, 165, 183, 183, 188, 188, 198, 198, 218, 218, 235, 235, 241, 241, 254, 254, 270, 270, 292, 292, 314, 314], "q = (1/2, 1/2, 0)": [36, 36, 39, 39, 46, 46, 54, 54, 58, 58, 60, 60, 61, 61, 67, 67, 72, 72, 78, 78, 84, 84, 85, 85, 94, 94, 95, 95, 104, 104, 107, 107, 111, 111, 146, 146, 162, 162, 165, 165, 183, 183, 187, 187, 196, 196, 203, 203, 235, 235, 243, 243, 258, 258, 268, 268, 290, 290, 315, 315], "q = (1/2, 0, 1/2)": [37, 38, 41, 45, 45, 50, 51, 56, 57, 57, 58, 60, 63, 64, 64, 65, 68, 70, 72, 75, 77, 80, 86, 92, 92, 93, 95, 98, 101, 103, 109, 109, 112, 118, 123, 137, 139, 161, 168, 171, 174, 185, 188, 191, 193, 198, 204, 221, 222, 233, 236, 241, 255, 259, 262, 288, 295, 300, 314, 316], "q = (1/2, 1/2, 1/2)": [44, 44, 44, 44, 46, 46, 49, 49, 56, 56, 58, 58, 62, 62, 67, 67, 70, 70, 74, 74, 79, 79, 89, 89, 91, 91, 100, 100, 103, 103, 106, 106, 113, 113, 137, 137, 155, 155, 165, 165, 185, 185, 187, 187, 194, 194, 207, 207, 227, 227, 246, 246, 260, 260, 266, 266, 298, 298, 315, 315]}, "dispersion_cm-1": {"(ζ, 0, 0)": {"ζ = 0": [0, 0, 0, 41, 43, 46, 50, 54, 56, 60, 61, 62, 63, 64, 66, 71, 72, 73, 76, 77, 83, 83, 86, 89, 94, 94, 96, 98, 103, 104, 105, 109, 112, 118, 126, 139, 147, 161, 166, 172, 184, 186, 189, 194, 195, 198, 220, 222, 222, 232, 239, 242, 242, 254, 257, 290, 295, 302, 313, 316], "ζ = 1/4*": [17, 21, 35, 42, 43, 45, 51, 51, 56, 58, 58, 61, 62, 66, 66, 70, 71, 71, 77, 78, 80, 82, 84, 90, 93, 94, 98, 100, 101, 106, 107, 107, 109, 117, 125, 141, 149, 162, 166, 174, 185, 186, 188, 191, 194, 204, 210, 217, 227, 228, 240, 244, 248, 256, 257, 288, 293, 296, 314, 316], "ζ = 1/2": [28, 31, 44, 45, 46, 47, 52, 54, 55, 57, 57, 61, 62, 63, 68, 69, 69, 73, 74, 79, 80, 80, 82, 93, 93, 94, 96, 98, 102, 105, 107, 110, 111, 113, 125, 143, 155, 161, 168, 175, 176, 184, 188, 188, 192, 197, 215, 216, 227, 234, 244, 245, 246, 258, 259, 283, 291, 291, 315, 316]}, "(0, ζ, 0)": {"ζ = 0": [0, 0, 0, 42, 43, 46, 51, 54, 56, 60, 61, 62, 63, 65, 66, 71, 72, 73, 76, 78, 83, 83, 86, 89, 94, 94, 96, 98, 103, 104, 106, 109, 112, 118, 133, 141, 144, 161, 164, 166, 176, 187, 187, 190, 198, 201, 211, 222, 232, 239, 241, 241, 252, 257, 274, 275, 296, 299, 313, 316], "ζ = 1/4*": [13, 15, 22, 36, 41, 45, 49, 54, 56, 57, 59, 61, 64, 66, 67, 70, 71, 75, 78, 80, 80, 84, 86, 91, 91, 95, 96, 97, 101, 105, 107, 109, 111, 117, 138, 142, 144, 160, 162, 165, 178, 186, 187, 189, 199, 200, 212, 220, 234, 240, 241, 242, 248, 257, 273, 274, 296, 298, 314, 315], "ζ = 1/2": [25, 25, 29, 29, 40, 40, 51, 51, 56, 56, 58, 58, 66, 66, 68, 68, 75, 75, 79, 79, 84, 84, 86, 86, 95, 95, 96, 96, 102, 102, 109, 109, 114, 114, 143, 143, 150, 150, 164, 164, 183, 183, 188, 188, 199, 199, 215, 215, 237, 237, 243, 243, 251, 251, 273, 273, 297, 297, 314, 314]}, "(0, 0, ζ)": {"ζ = 0": [0, 0, 0, 41, 43, 46, 50, 54, 56, 60, 61, 62, 63, 64, 67, 71, 72, 73, 76, 76, 83, 83, 86, 89, 94, 94, 98, 98, 103, 105, 105, 109, 112, 118, 126, 139, 151, 161, 164, 166, 172, 186, 187, 193, 195, 198, 220, 222, 232, 239, 240, 242, 251, 257, 264, 275, 295, 300, 313, 316], "ζ = 1/4*": [15, 18, 29, 39, 44, 46, 47, 52, 54, 58, 59, 60, 62, 64, 65, 66, 71, 74, 76, 84, 84, 85, 86, 87, 91, 94, 96, 99, 102, 103, 109, 110, 113, 116, 126, 141, 155, 162, 164, 166, 173, 186, 188, 192, 194, 199, 217, 227, 228, 233, 240, 243, 251, 260, 263, 274, 292, 300, 314, 315], "ζ = 1/2": [24, 28, 38, 39, 45, 46, 46, 47, 56, 56, 57, 58, 60, 63, 65, 66, 71, 72, 77, 80, 85, 85, 87, 90, 94, 95, 97, 98, 100, 102, 111, 112, 112, 113, 126, 144, 161, 163, 164, 166, 174, 185, 189, 192, 192, 207, 208, 216, 231, 234, 239, 244, 252, 263, 264, 274, 289, 301, 313, 315]}}, "density_of_states": {"bin_width_cm-1": 20, "percent_of_modes": [0, 5, 14, 15, 13, 10, 2, 3, 6, 8, 4, 4, 7, 2, 4, 3]}, "mean_frequency_cm-1": 136, "mean_frequency_by_element_cm-1": {"Li": 197, "Ga": 179, "Br": 102}, "debye_temperature_of_the_mean_frequency_K": 262, "widest_gap_cm-1": 8, "branch_groups": [{"branches": 58, "range_cm-1": [0, 305], "kinetic_energy_percent": {"Br": 62, "Li": 21, "Ga": 18}}, {"branches": 2, "range_cm-1": [313, 317], "kinetic_energy_percent": {"Ga": 85, "Br": 12}}], "zero_point_energy_meV_per_atom": 25.4, "vibrational_free_energy_meV_per_atom": {"50 K": 24, "100 K": 17, "200 K": -9, "298 K": -46, "600 K": -203, "1000 K": -472}, "vibrational_entropy_J_per_K_mol_atoms": {"50 K": 7.4, "100 K": 17.4, "200 K": 31.7, "298 K": 41.0, "600 K": 58.0, "1000 K": 70.6}, "isochoric_heat_capacity_J_per_K_mol_atoms": {"50 K": 11.0, "100 K": 17.9, "200 K": 22.6, "298 K": 23.8, "600 K": 24.6, "1000 K": 24.8}, "isochoric_specific_heat_at_298_K_J_per_g_K": 0.376, "mean_on_site_force_constant_N_per_m": {"Li": 17, "Ga": 171, "Br": 67}, "rms_displacement_along_one_axis_at_298_K_Å": {"Li": 0.216, "Ga": 0.134, "Br": 0.152}, "rms_displacement_along_one_axis_at_0_K_Å": {"Li": 0.119, "Ga": 0.048, "Br": 0.054}, "rms_displacement_by_axis_at_298_K_Å": {"Li": {"a": 0.215, "b": 0.216, "c": 0.218}, "Ga": {"a": 0.139, "b": 0.137, "c": 0.127}, "Br": {"a": 0.145, "b": 0.15, "c": 0.161}}}, "structure": {"cell": {"a": 6.504, "b": 10.339, "c": 7.876, "beta": 92.88}, "sites": [["Li", "2a", 0, 0, 0], ["Li", "2d", 0.5, 0, 0.5], ["Ga", "2e", 0.0242, 0.25, 0.539], ["Ga", "2e", 0.1361, 0.25, 0.254], ["Br", "2e", 0.6597, 0.25, 0.5697], ["Br", "2e", 0.8625, 0.25, 0.0388], ["Br", "4f", 0.1695, 0.0669, 0.6917], ["Br", "4f", 0.3425, 0.069, 0.1802]], "relaxed_in": "r²SCAN+rVV10", "starting_structure": "a calculated one from the Materials Project"}, "ground_state": {"method": "r²SCAN+rVV10", "program": "dft", "energy_above_hull_meV_per_atom": 0, "magnetic_order": "none"}, "notes_on_the_results": {"notes": ["The zone's boundary is listed only where a wave doubles the cell. The softest mode there has 70% of its kinetic energy on Br and 29% on Ga, and moves the atoms mostly along a."]}, "run_times": {"this_property": ["r²SCAN+rVV10 single point (20 atoms, 32 k-points): 17 s on 4 vCPUs (AMD EPYC).", "r²SCAN+rVV10 single point, 156 runs: from 8 s (20 atoms, 32 k-points) to 32 s (40 atoms, 16 k-points) on 16 vCPUs, summing to 45 min.", "r²SCAN DFPT permittivity and Born charges with their ground state (20 atoms, 24 k-points, further k-points of its own for the field's response): 26 s on 16 vCPUs (AMD EPYC).", "phonopy, phonon spectrum and thermal properties from given force constants (20 atoms): 4 s on 4 vCPUs (AMD EPYC).", "phonopy, phonon density of states from given force constants (20 atoms): 3 s on 4 vCPUs (AMD EPYC).", "phonopy, phonon dispersion from given force constants (20 atoms): 2 s on 4 vCPUs (AMD EPYC).", "Together these used 12 vCPU-hours."]}}